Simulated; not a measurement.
{"formula": "Ni6Ga2N", "space_group": "P4/mmm", "property": "magnetic ground state among collinear orders", "method": {"name": "r²SCAN", "program": "dft", "known_error": "On metals of V to Ni other than oxides and halides in our tests, it told rightly whether a magnet has a net moment or is an antiferromagnet in 82 of 96, made strong magnets' net moments 14% too large on average, and gave moments to 13 of 22 that have no magnetic order. Its competing phases and elements may have used any of our builds. Put on one zero, their energies agreed within 0.13 meV per atom in nine of ten, but about one magnetic run in fifty ended in another state."}, "notes": ["The moments are spins alone, and a site's is that within a sphere whose radius is about 0.4 of its atom's shortest bond.", "A label such as Ni1 counts that element's sites, in the structure's order."], "caution": "Some of these results are doubtful; see the notes after them.", "values": {"magnetic_order": "ferromagnetic", "kind_of_order_is_decided_in_this_method": false, "net_moment_μB_per_formula_unit": 0.27, "magnetisation_T": 0.032, "site_moments_μB": {"Ni1": 0.05, "Ni3": 0.06}, "spin_polarisation_at_fermi_level_percent": -15, "list_of_orders": [{"order": "parallel spins", "energy_meV_per_magnetic_atom": 0}, {"order": "no moments", "energy_meV_per_magnetic_atom": 0.4}]}, "structure": {"cell": {"a": 3.67, "c": 7.223}, "sites": [["Ni", "2e", 0, 0.5, 0.5], ["Ni", "2f", 0, 0.5, 0], ["Ni", "2g", 0, 0, 0.259], ["Ga", "2h", 0.5, 0.5, 0.2712], ["N", "1a", 0, 0, 0]], "relaxed_in": "r²SCAN", "starting_structure": "a calculated one, made by putting other elements into a structure from the Materials Project or the Crystallography Open Database and relaxing it with the learned potential PET-OMat"}, "ground_state": {"method": "r²SCAN", "program": "dft", "energy_above_hull_meV_per_atom": 66}, "notes_on_the_results": {"notes": ["By their coarse meshes of k-points, the list's energies can be several meV off.", "The polarisation is averaged over about 0.1 eV, and is negative since it favours the minority spin.", "The magnetic order is undecided, since the lowest states are too close to rank with confidence. The values are for one of them. The pairs that N bridges at over 140° are Ni–N–Ni at 3.74 Å (180°). DFT often gives a metal weak moments that the real one lacks, so this one's may not be real.", "This is the lowest state found from seven collinear starts. The list's distances and energies, per magnetic atom, are from rougher runs with fewer k-points, on the structure relaxed from parallel spins. With the full k-points, and relaxed only where that promised a gain, the best other state lies 0.1 meV per magnetic atom higher. The atoms that count as magnetic here are 2/3 of the Ni."]}}